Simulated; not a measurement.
{"formula": "V2Cr2C3", "space_group": "C2/m", "property": "relaxed structure and formation energy", "method": {"name": "r²SCAN", "program": "dft", "known_error": "On magnetic metals in our tests, it missed measured formation enthalpies by 0.08 eV per atom and volumes by 2% on average. Its competing phases and elements may have used any of our builds. Put on one zero, their energies agreed within 0.13 meV per atom in nine of ten, but about one magnetic run in fifty ended in another state."}, "notes": ["A learned potential took the relaxation's first steps, and DFT finished it. No distortion of lower symmetry was looked for, except any that an order of spins or orbitals brings, so the crystal may be unstable against one.", "The hull is built from a list of measured and predicted phases of these elements, in the same method. Most of those were relaxed by a learned potential and then loosely by DFT, which in a few left the potential's cell as it was.", "In our tests the cohesive energies of 22 transition metals missed by 0.4 eV per atom on average, and a compound carries its elements' errors in proportion.", "The states at the Fermi level are averaged over about 0.1 eV.", "A label such as C1 counts that element's sites, in the structure's order.", "The formation energy is relative to bcc V, antiferromagnetic bcc Cr and graphite.", "Our list of phases has no other structure of this formula, so none was compared.", "r²SCAN puts the magnetic metals Cr, Fe and Co too low in energy beside many of their compounds, so one that has been made can seem unstable, most of all where that element is among its competing phases. In our tests, the formation energies of CoSb, Co₂P, Zr₂Co, HfCo₂, FeGe, FeSi and Cr₃Si lay about 0.1 to 0.2 eV per atom above measured ones, but those of Pt's alloys with Cr or Fe (CrPt₃, FePt, FePt₃ and Fe₃Pt) lay about as far below.", "r²SCAN can give a metal moments that are too large, or that the real one lacks, and can choose the wrong order."], "values": {"formation_energy_eV_per_atom": -0.311, "energy_above_hull_meV_per_atom": 37, "cohesive_energy_eV_per_atom": 5.91, "band_gap_eV": 0.0, "states_at_fermi_level_per_eV_per_atom": 0.64, "unenhanced_sommerfeld_coefficient_mJ_per_K2_per_mol_of_atoms": 1.5, "density_g_per_cm3": 5.84, "volume_Å3_per_atom": 9.82, "magnetic_order": "antiferromagnetic", "kind_of_order_is_decided_in_this_method": true, "net_moment_μB_per_formula_unit": 0.0, "dimensions_of_bonding": 3, "is_polar": false, "nearest_neighbours_Å": {"Cr–C": 1.96, "V–C": 1.99}, "neighbours": {"V": "5 C (1 at 1.99, 2 at 2.04 and 2 at 2.09 Å), 7 Cr at 2.77 to 3.03 Å and 5 V (1 at 2.84, 2 at 2.85 and 2 at 2.91 Å)", "Cr": "4 C (2 at 1.96, 1 at 2.00 and 1 at 2.03 Å), 4 Cr (2 at 2.72 and 2 at 2.91 Å) and 7 V at 2.77 to 3.03 Å", "C1": "2 Cr at 2.03 Å and 4 V at 2.04 Å", "C2": "3 Cr (2 at 1.96 and 1 at 2.00 Å) and 3 V (1 at 1.99 and 2 at 2.09 Å)"}, "lowest_mixture_of_other_formulas": [{"formula": "V6C5", "space_group": "P3_112", "share_of_atoms": 0.524, "formation_energy_eV_per_atom": -0.662, "structure_is_from": "the Materials Project"}, {"formula": "Cr3C2", "space_group": "Pnma", "share_of_atoms": 0.476, "formation_energy_eV_per_atom": -0.004, "structure_is_from": "the Materials Project"}], "energy_above_that_mixture_meV_per_atom": 37}, "structure": {"cell": {"a": 9.63, "b": 2.913, "c": 5.001, "beta": 101.41}, "sites": [["V", "4i", 0.3754, 0, 0.1123], ["Cr", "4i", 0.1389, 0, 0.3634], ["C", "2a", 0, 0, 0], ["C", "4i", 0.2479, 0, 0.7474]], "relaxed_in": "r²SCAN", "before_relaxation": {"source": "a calculated one from the Alexandria database", "space_group": "C2/m", "cell": {"a": 9.677, "b": 2.906, "c": 5.042, "beta": 103.87}, "sites": [["V", "4i", 0.3775, 0, 0.1227], ["Cr", "4i", 0.1453, 0, 0.3523], ["C", "2a", 0, 0, 0], ["C", "4i", 0.2433, 0, 0.7464]]}}, "notes_on_the_results": {"notes": ["Through its 5 C, V shares edges with 5 V and 3 Cr, and corners with 2 V (V–C–V 180°) and 7 Cr. Through its 4 C, Cr shares edges with 3 V and 2 Cr, and corners with 7 V and 3 Cr (Cr–C–Cr 96 to 180°)."]}, "run_times": {"relaxation_and_ground_state": ["The learned potential PET-OMat, first guess at the structure, which DFT may not use (7 atoms): 8 s on 4 vCPUs (Intel Xeon).", "r²SCAN single point, 4 runs (7 atoms): from 9 s (128 k-points, spin-polarised) to 23 s (640 k-points, spin-polarised, light settings) on 4 vCPUs (AMD EPYC), summing to 66 s.", "r²SCAN single point, 21 runs (spin-polarised): from 6 s (7 atoms, 648 k-points, light settings) to 24 s (14 atoms, 640 k-points) on 16 vCPUs (AMD EPYC), summing to 4.5 min.", "r²SCAN relaxation, 5 runs (spin-polarised): from 15 s (7 atoms, 648 k-points, 7 steps) to 43 s (14 atoms, 324 k-points, 8 steps) on 16 vCPUs (AMD EPYC), summing to 2.3 min.", "r²SCAN single point with band energies (7 atoms, 1,280 k-points, bands at 881 k-points, spin-polarised): 23 s on 16 vCPUs (AMD EPYC).", "Together these used 2.0 vCPU-hours."]}}